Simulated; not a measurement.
{"formula": "C24H32N2NiO10", "space_group": "P-1", "property": "effective masses", "method": {"name": "r²SCAN+rVV10 without spin–orbit coupling or phonons, as the bare bands' conductivity masses, averaged over each edge's carriers at 300 K", "program": "The DFT code and BoltzTraP2 26.3.1"}, "notes": ["A carrier's mass is the harmonic mean over directions.", "The distance to the next band is the least at one k-point, among the states within 0.1 eV of the edge.", "A density-of-states mass is that of one band with both spins which would hold as many carriers.", "The moments are held in their order, which a real crystal may have lost at 300 K. Another order, even of nearly the same energy, can halve or double a heavy mass.", "Values are capped at 50 mₑ. A heavier mass is only rough, and the interpolation's noise can make it far too light.", "Coordinates of k are in the reciprocal axes of the conventional cell.", "The remaining notes are on the crystal's structure and ground state.", "Without a U, the gap in r²SCAN+rVV10 of a compound with moments on an open d shell can be several times too narrow.", "r²SCAN+rVV10 can choose the wrong magnetic order, or give one to a crystal that really has none."], "caution": "Some of these results are doubtful; see the notes after them.", "structure": {"cell": {"a": 7.158, "b": 8.685, "c": 10.76, "alpha": 78.7, "beta": 72.7, "gamma": 71.08}, "sites": [["N", "2i", 0.1005, 0.2199, 0.9371], ["H", "2i", 0.0205, 0.9505, 0.3612], ["H", "2i", 0.1242, 0.2638, 0.3917], ["H", "2i", 0.1476, 0.7185, 0.7141], ["H", "2i", 0.1828, 0.73, 0.1866], ["H", "2i", 0.199, 0.9391, 0.767], ["H", "2i", 0.1923, 0.9971, 0.5435], ["H", "2i", 0.2913, 0.4854, 0.3379], ["H", "2i", 0.2681, 0.6904, 0.4609], ["H", "2i", 0.338, 0.9759, 0.3046], ["H", "2i", 0.3608, 0.9009, 0.8504], ["H", "2i", 0.3597, 0.5701, 0.8656], ["H", "2i", 0.3338, 0.2138, 0.5991], ["H", "2i", 0.3629, 0.4102, 0.5344], ["H", "2i", 0.4581, 0.3196, 0.0231], ["H", "2i", 0.4312, 0.7125, 0.3027], ["H", "2i", 0.4964, 0.2415, 0.4414], ["Ni", "1a", 0, 0, 0], ["C", "2i", 0.0444, 0.3539, 0.8514], ["C", "2i", 0.0759, 0.369, 0.3235], ["C", "2i", 0.0755, 0.621, 0.734], ["C", "2i", 0.1118, 0.6319, 0.2087], ["C", "2i", 0.1382, 0.4838, 0.8228], ["C", "2i", 0.1701, 0.4959, 0.2933], ["C", "2i", 0.2432, 0.2139, 0.9948], ["C", "2i", 0.2904, 0.4708, 0.8855], ["C", "2i", 0.2902, 0.0686, 0.0935], ["C", "2i", 0.3433, 0.3356, 0.9715], ["C", "2i", 0.3789, 0.7541, 0.4003], ["C", "2i", 0.4432, 0.2794, 0.5402], ["O", "2i", 0.1245, 0.0306, 0.6315], ["O", "2i", 0.1975, 0.9624, 0.1096], ["O", "2i", 0.2311, 0.8845, 0.8514], ["O", "2i", 0.2706, 0.9247, 0.3898], ["O", "2i", 0.4151, 0.0609, 0.1573]], "relaxed_in": "r²SCAN+rVV10", "starting_structure": "a measured one from the Crystallography Open Database"}, "values": {"electron_mass_mₑ": 5.7, "electron_masses_by_direction_mₑ": {"at 4° from [1−11]": 3.1, "at 6° from [1−1−1]": 5.3, "at 24° from [110]": 49}, "electron_density_of_states_mass_mₑ": 4.9, "effective_density_of_conduction_states_at_300_K_per_cm3": 2.7e+20, "conduction_bottom_at": "zone-boundary point k = (0, 0.5, 0)", "distance_to_the_next_conduction_band_of_its_spin_eV": 0.13, "distance_to_the_conduction_bottom_of_the_other_spin_eV": 0.02, "hole_mass_mₑ": 10, "hole_masses_by_direction_mₑ": {"along a": 3.3, "at 21° from the normal to the ab plane": "over 50", "at 15° from the normal to the ac plane": "over 50"}, "hole_density_of_states_mass_mₑ": 6.6, "effective_density_of_valence_states_at_300_K_per_cm3": 4.3e+20, "valence_top_at": "zone-boundary point k = (0, 0.5, 0.5)", "distance_to_the_next_valence_band_of_its_spin_eV": 0.11, "distance_to_the_valence_top_of_the_other_spin_eV": 0.17}, "ground_state": {"method": "r²SCAN+rVV10", "program": "dft", "energy_above_hull_meV_per_atom": 125, "magnetic_order": "ferromagnetic", "kind_of_order_is_decided_in_this_method": false}, "notes_on_the_results": {"notes": ["The valence band comes within 0.02 eV of its top at the zone-boundary point k = (0, 0.5, 0) too.", "Holes, whose edge lies at the zone-boundary point k = (0, 0.5, 0.5): 3.33 mₑ along a, 1600 at 21° from the normal to the ab plane and 2200 at 15° from the normal to the ac plane, with a harmonic mean of 9.96. Their band comes within 0.02 eV of that edge at the zone-boundary point k = (0, 0.5, 0), where the gap counts as direct. Their density-of-states mass, that of one band with both spins which would hold as many carriers as all their valleys do, is 6.63 mₑ. At the edge's own wavevector, the next band of its spin lies 0.23 eV lower. Among the states within 0.1 eV of the edge, that vertical distance falls to about 0.11 eV. The other spin's edge lies about 0.17 eV lower.", "HSE06 puts a band edge in another valley, so the masses may differ from these.", "HSE06 puts the valence top in the other spin, so the holes' masses may differ from these.", "The remaining notes are on the crystal's structure and ground state.", "Its volume ends 8% smaller than in the measured structure from which it began. The calculation leaves out thermal and zero-point expansion.", "The magnetic order is undecided, since the lowest states are too close to rank with confidence. The spins lie 7.2 Å or more apart and hardly couple, so they would be paramagnetic at all but the lowest temperatures.", "The gap depends on the order: in r²SCAN+rVV10 and on the same k-points, another state, with opposed spins and no net moment, has a gap that is 0.06 eV wider."], "on_the_method": {"known_error": "We have no test on magnets or on crystals of molecules or on bands as narrow as its electrons' and holes', whose masses depend strongly on the functional, and whose real carriers often hop as small polarons."}}, "run_times": {"this_property": ["r²SCAN+rVV10 single point with band energies, 5 runs (69 atoms, 72 k-points, spin-polarised): from 32 s (bands at 20 k-points) to 3.9 min (bands at 320 k-points) on 16 vCPUs, summing to 12 min.", "BoltzTraP2, band interpolation and Boltzmann transport (69 atoms, 9 bands, 332 irreducible k-points): 4 s on 4 vCPUs (Intel Xeon).", "Together these used 3.3 vCPU-hours."]}}